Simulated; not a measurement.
{"formula": "La2Fe5Si4", "space_group": "Fmmm", "property": "relaxed structure and formation energy", "method": {"name": "r²SCAN", "program": "dft", "known_error": "On magnetic metals in our tests, it missed measured formation enthalpies by 0.08 eV per atom and volumes by 2% on average. Its competing phases and elements may have used any of our builds. Put on one zero, their energies agreed within 0.13 meV per atom in nine of ten, but about one magnetic run in fifty ended in another state."}, "notes": ["A learned potential took the relaxation's first steps, and DFT finished it. No distortion of lower symmetry was looked for, except any that an order of spins or orbitals brings, so the crystal may be unstable against one.", "The hull is built from a list of measured and predicted phases of these elements, in the same method. Most of those were relaxed by a learned potential and then loosely by DFT, which in a few left the potential's cell as it was.", "In our tests the cohesive energies of 22 transition metals missed by 0.4 eV per atom on average, and a compound carries its elements' errors in proportion.", "The states at the Fermi level are averaged over about 0.1 eV.", "A label such as Fe1 counts that element's sites, in the structure's order.", "The formation energy is relative to double hcp La, ferromagnetic bcc Fe and diamond Si.", "Our list of phases has no other structure of this formula, so none was compared.", "r²SCAN puts the magnetic metals Cr, Fe and Co too low in energy beside many of their compounds, so one that has been made can seem unstable, most of all where that element is among its competing phases. In our tests, the formation energies of CoSb, Co₂P, Zr₂Co, HfCo₂, FeGe, FeSi and Cr₃Si lay about 0.1 to 0.2 eV per atom above measured ones, but those of Pt's alloys with Cr or Fe (CrPt₃, FePt, FePt₃ and Fe₃Pt) lay about as far below.", "r²SCAN can give a metal moments that are too large, or that the real one lacks, and can choose the wrong order."], "values": {"formation_energy_eV_per_atom": -0.352, "energy_above_hull_meV_per_atom": 127, "cohesive_energy_eV_per_atom": 4.88, "band_gap_eV": 0.0, "states_at_fermi_level_per_eV_per_atom": 0.29, "unenhanced_sommerfeld_coefficient_mJ_per_K2_per_mol_of_atoms": 0.69, "density_g_per_cm3": 6.04, "volume_Å3_per_atom": 16.72, "magnetic_order": "ferrimagnetic", "kind_of_order_is_decided_in_this_method": true, "net_moment_μB_per_formula_unit": 2.36, "dimensions_of_bonding": 3, "is_polar": false, "nearest_neighbours_Å": {"Fe–Si": 2.31, "La–Si": 3.16}, "neighbours": {"La": "8 Si (4 at 3.16, 2 at 3.41 and 2 at 3.44 Å), 10 Fe (4 at 3.20, 2 at 3.35 and 4 at 3.36 Å) and 1 La at 3.69 Å", "Fe1": "4 Si at 2.31 Å, 4 Fe at 2.81 Å and 4 La at 3.35 Å", "Fe2": "4 Si at 2.47 Å, 4 Fe (2 at 2.80 and 2 at 2.81 Å) and 4 La at 3.36 Å", "Fe3": "4 Si at 2.33 Å, 2 Fe at 2.80 Å and 4 La at 3.20 Å", "Si": "5 Fe (1 at 2.31, 2 at 2.33 and 2 at 2.47 Å), 3 Si (1 at 2.93 and 2 at 3.41 Å) and 4 La (2 at 3.16, 1 at 3.41 and 1 at 3.44 Å)"}, "lowest_mixture_of_other_formulas": [{"formula": "LaFe3Si2", "space_group": "P6_3/mmc", "share_of_atoms": 0.898, "formation_energy_eV_per_atom": -0.456, "structure_is_from": "Alexandria"}, {"formula": "La6Si11", "space_group": "P2_1/c", "share_of_atoms": 0.091, "formation_energy_eV_per_atom": -0.733, "structure_is_by_analogy": true}, {"formula": "FeSi", "space_group": "P2_13", "share_of_atoms": 0.011, "formation_energy_eV_per_atom": -0.276, "structure_is_from": "the Materials Project"}], "energy_above_that_mixture_meV_per_atom": 127}, "structure": {"cell": {"a": 5.598, "b": 9.743, "c": 13.489}, "sites": [["La", "8i", 0, 0, 0.3632], ["Fe", "4a", 0, 0, 0], ["Fe", "8e", 0.25, 0.25, 0], ["Fe", "8f", 0.25, 0.25, 0.25], ["Si", "16m", 0, 0.1504, 0.1325]], "relaxed_in": "r²SCAN", "before_relaxation": {"source": "a guess, made by putting other elements into a known structure and scaling its cell", "space_group": "Fmmm", "cell": {"a": 5.466, "b": 9.619, "c": 13.342}, "sites": [["La", "8i", 0, 0, 0.3659], ["Fe", "4a", 0, 0, 0], ["Fe", "8e", 0.25, 0.25, 0], ["Fe", "8f", 0.25, 0.25, 0.25], ["Si", "16m", 0, 0.1608, 0.1282]]}}, "notes_on_the_results": {"notes": ["Its electrons could fill whole bands, but these overlap the next by at least 0.84 eV."]}, "run_times": {"relaxation_and_ground_state": ["The learned potential PET-OMat, first guess at the structure, which DFT may not use (11 atoms): 10 s on 4 vCPUs (AMD EPYC).", "r²SCAN single point, 18 runs (11 atoms): from 11 s (240 k-points, light settings) to 54 s (240 k-points, spin-polarised, light settings) on 4 vCPUs (AMD EPYC), summing to 7.1 min.", "r²SCAN single point, 20 runs (spin-polarised): from 12 s (11 atoms, 240 k-points, light settings) to 44 s (44 atoms, 64 k-points, light settings) on 16 vCPUs (AMD EPYC), summing to 7.0 min.", "r²SCAN relaxation, 9 runs: from 8 s (11 atoms, 240 k-points, 2 steps) to 54 s (22 atoms, 147 k-points, spin-polarised, 7 steps) on 16 vCPUs (AMD EPYC), summing to 4.7 min.", "r²SCAN single point with band energies (11 atoms, 500 k-points, bands at 229 k-points, spin-polarised): 29 s on 16 vCPUs (AMD EPYC).", "Together these used 3.7 vCPU-hours."]}}